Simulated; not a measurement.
{"formula": "K2HoScTe4", "space_group": "P2/m", "property": "effective masses", "method": {"name": "r²SCAN+rVV10 without spin–orbit coupling or phonons, as the bare bands' conductivity masses, averaged over each edge's carriers at 300 K", "program": "Our DFT code and BoltzTraP2 26.3.1", "known_error": "We have no test with 4f electrons in the core, and in our tests against HSE06 with spin–orbit coupling, r²SCAN's mean masses were 8% off for the electrons of 12 semiconductors and 13% off for the holes of nine, which were mostly too light."}, "notes": ["A carrier's mass is the harmonic mean over directions.", "The distance to the next band is the least at one k-point, among the states within 0.1 eV of the edge.", "Spin–orbit coupling on its heavy atoms can change the masses markedly.", "Real 4f levels, which are left out, can lie within the gap, and then take the place of a band edge.", "The remaining notes are on the crystal's structure and ground state.", "Ho is calculated as trivalent, with its 4f electrons held in the core, so their moment and levels are left out. Its PAW file is pslibrary's, regenerated with an added f projector that was set by agreement with VASP.", "The gap in r²SCAN+rVV10 is typically 20 to 30% too narrow, by our tests.", "With spin–orbit coupling a gap in r²SCAN+rVV10 is usually too narrow, so it needn't be nearer the real one than the gap without.", "The ground state's values with spin–orbit coupling are our DFT code's without it, plus the changes that VASP finds in r²SCAN, since our DFT code can't add it with our PAW files that hold 4f electrons in the core."], "caution": "The crystal's structure or ground state is in some doubt; see the notes after the results.", "values": {"electron_mass_mₑ": 0.68, "electron_masses_by_direction_mₑ": {"along b": 0.47, "at 9° from the normal to the bc plane": 0.7, "at 9° from c": 1.2}, "electron_density_of_states_mass_mₑ": 1.4, "effective_density_of_conduction_states_at_300_K_per_cm3": 4.1e+19, "conduction_bottom_at": "Γ", "distance_to_the_next_conduction_band_eV": 0.02, "hole_mass_mₑ": 0.47, "hole_masses_by_direction_mₑ": {"along a": 0.33, "along b": 0.34, "normal to the ab plane": 2.4}, "hole_density_of_states_mass_mₑ": 0.86, "effective_density_of_valence_states_at_300_K_per_cm3": 2e+19, "valence_top_at": "Γ", "distance_to_the_next_valence_band_eV": 0.0}, "structure": {"cell": {"a": 7.55, "b": 4.361, "c": 8.464, "beta": 107.29}, "sites": [["K", "1a", 0, 0, 0], ["K", "1e", 0.5, 0.5, 0], ["Ho", "1f", 0, 0.5, 0.5], ["Sc", "1g", 0.5, 0, 0.5], ["Te", "2m", 0.2445, 0, 0.7079], ["Te", "2n", 0.2742, 0.5, 0.2971]], "relaxed_in": "r²SCAN+rVV10", "starting_structure": "a calculated one from the Alexandria database"}, "ground_state": {"method": "r²SCAN+rVV10", "program": "our DFT code", "energy_above_hull_meV_per_atom": 6, "magnetic_order_without_4f_moments": "none"}, "repeats": [{"of": "a calculation of effective masses", "report": ["Carrier masses, on the structure that our DFT code relaxed, by BoltzTraP2 on VASP's bands in r²SCAN+rVV10 without spin–orbit coupling, whose gap is 1.25 eV. They are averaged over the carriers in all of a band edge's valleys at 300 K, with one relaxation time.", "Electrons, whose edge lies at Γ: 0.47 mₑ along b, 0.71 at 7° from the normal to the bc plane and 1.17 at 7° from c, with a harmonic mean of 0.68. Their density-of-states mass, with all bands and valleys, is 1.36 mₑ. At the edge's own wavevector, the next band lies 0.62 eV higher. Among the states within 0.1 eV of the edge, that vertical distance falls to about 0.02 eV.", "Holes, whose edge lies at Γ: 0.33 mₑ along a, 0.34 along b and 2.41 normal to the ab plane, with a harmonic mean of 0.47. Their density-of-states mass, with all bands and valleys, is 0.86 mₑ. At the edge's own wavevector, the next band lies 0.01 eV lower. Among the states within 0.1 eV of the edge, that vertical distance falls to zero.", "Each run chooses its own uniform k-mesh, which here has 200 points, so part of any difference from another run may be the mesh's.", "The f projector that our DFT code uses for Ho was set by agreement with VASP, so the two codes aren't wholly independent here."], "run_times": {"this_calculation": ["BoltzTraP2, band interpolation and Boltzmann transport (8 atoms, 4 bands, 657 irreducible k-points): 39 s on 4 vCPUs (Intel Xeon)."]}}], "notes_on_the_results": {"notes": ["The remaining notes are on the crystal's structure and ground state.", "The ground state's band edges weren't searched for again with spin–orbit coupling, so its gap with that may be too wide."]}, "run_times": {"this_property": ["Our DFT code, r²SCAN+rVV10 single point with band energies, 6 runs (8 atoms, 36 k-points): from 7 s (bands at 63 k-points) to 20 s (bands at 260 k-points) on 16 vCPUs (Intel Xeon), summing to 74 s.", "BoltzTraP2, band interpolation and Boltzmann transport (8 atoms, 4 bands, 657 irreducible k-points): 44 s on 4 vCPUs (Intel Xeon).", "Together these used 23 vCPU-minutes."]}}